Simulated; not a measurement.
{"formula": "Zn2ScAsO6", "space_group": "C2/c", "property": "spin–orbit splittings at the band edges", "method": {"name": "r²SCAN with spin–orbit coupling", "program": "dft", "known_error": "In our tests on 11 semiconductors with no atom heavier than tellurium, r²SCAN's split-off energies were typically 5% under the measured ones (in Carrier and Wei, arXiv:cond-mat/0403409), while its gaps are usually too narrow, and its spin splittings have had only one test against measurement (Sakano et al., arXiv:1205.3005)."}, "notes": ["The bands, and so the gap, were made self-consistent with spin–orbit coupling, with no atom moved.", "The crystal has an inversion, which with time reversal keeps every level twofold, so no band's spins are split.", "The remaining notes are on the crystal's structure and ground state.", "The gap in r²SCAN is typically 20 to 30% too narrow, by our tests."], "structure": {"cell": {"a": 9.405, "b": 8.926, "c": 5.298, "beta": 97.2}, "sites": [["Zn", "8f", 0.1794, 0.0943, 0.295], ["Sc", "4e", 0, 0.4072, 0.25], ["As", "4e", 0, 0.7702, 0.25], ["O", "8f", 0.1019, 0.2495, 0.0615], ["O", "8f", 0.1092, 0.3991, 0.6298], ["O", "8f", 0.1235, 0.0995, 0.6406]], "relaxed_in": "r²SCAN", "starting_structure": "a calculated one from the Alexandria database"}, "values": {"r²SCAN_gap_without_the_coupling_eV": 2.97, "r²SCAN_gap_with_the_coupling_eV": 2.97, "valence_top_at": "Γ", "conduction_bottom_at": "Γ", "valence_spin_splitting_meV": 0, "valence_spin_splitting_coefficient_α_eV_Å": 0, "conduction_spin_splitting_meV": 0, "conduction_spin_splitting_coefficient_α_eV_Å": 0}, "ground_state": {"method": "r²SCAN", "program": "dft", "energy_above_hull_meV_per_atom": 70, "magnetic_order": "none"}, "notes_on_the_results": {"notes": ["Without the coupling, neither edge is a threefold level that lies clear of the other bands, so no split-off energy is given."]}, "run_times": {"this_property": ["r²SCAN+SOC single point with band energies (20 atoms, 48 k-points, with a search for the band edges over many further k-points): 16 s on 16 vCPUs (AMD EPYC)."]}}